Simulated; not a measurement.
{"formula": "Sc4SiCBi", "space_group": "Cmcm", "property": "plasma frequency and Fermi velocity", "method": {"name": "r²SCAN", "program": "The DFT code and BoltzTraP2 26.3.1", "known_error": "In our tests on 28 metals, its plasma frequencies missed the measured ones by 13% in the median and were mostly too high, most of all in the magnets Fe and FeSn, at 1.7 and 2.6 times the measured."}, "notes": ["BoltzTraP2 interpolated the bands from 808 irreducible k-points. The sums over the Fermi surface are at 300 K, without spin–orbit coupling. The plasma frequency is Drude's, unscreened. All electrons are taken to have one mean free path λ, which isn't calculated. Correlations that make electrons heavier are left out."], "values": {"plasma_frequency_eV": 2.22, "rms_fermi_velocity_1e5_m_per_s": 2.33, "resistivity_times_mean_free_path_1e-16_ohm_m2": 25.3, "lowest_plasma_frequency_eV": 2.1, "highest_plasma_frequency_eV": 2.3, "resistivity_times_mean_free_path_along_best_axis_1e-16_ohm_m2": 23.3, "resistivity_times_mean_free_path_along_worst_axis_1e-16_ohm_m2": 27.7}, "structure": {"cell": {"a": 6.236, "b": 14.572, "c": 6.252}, "sites": [["Sc", "4c", 0, 0.0869, 0.25], ["Sc", "4c", 0, 0.4002, 0.25], ["Sc", "8d", 0.25, 0.25, 0], ["Si", "4c", 0, 0.8867, 0.25], ["C", "4c", 0, 0.2459, 0.25], ["Bi", "4c", 0, 0.6011, 0.25]], "relaxed_in": "r²SCAN", "starting_structure": "a calculated one from the Alexandria database"}, "ground_state": {"method": "r²SCAN", "program": "dft", "energy_above_hull_meV_per_atom": 38, "magnetic_order": "none"}, "notes_on_the_results": {"notes": ["The plasma frequency is 2.30 eV along b, 2.24 along c and 2.10 along a, with a root mean square of 2.22. On their own k-mesh, these sums have 0.70 states per eV and atom at the Fermi level.", "The resistivity times λ is 23.3 × 10⁻¹⁶ Ω m² along b, 25.5 along c and 27.7 along a, with a harmonic mean of 25.3."]}, "run_times": {"this_property": ["r²SCAN single point with band energies, 7 runs (14 atoms, 160 k-points): from 14 s (bands at 62 k-points) to 33 s (bands at 808 k-points) on 16 vCPUs (AMD EPYC), summing to 2.7 min.", "BoltzTraP2, band interpolation and Boltzmann transport, 4 runs (14 atoms, 9 bands): from 3 s (62 irreducible k-points) to 6 s (808 irreducible k-points) on 4 vCPUs (AMD EPYC), summing to 16 s.", "Together these used 45 vCPU-minutes."]}}